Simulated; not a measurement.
{"formula": "Pb2V3O9", "space_group": "P1", "property": "a calculation that gave no result", "of": {"calculation": "magnetocrystalline anisotropy", "settings": {"functional": "r2SCAN", "self-consistent": false}}, "method": {"name": "magnetocrystalline anisotropy, for the crystal as relaxed in r²SCAN+U (U = 1 eV on V)", "program": "dft"}, "notes": ["The remaining notes are on the crystal's structure and ground state.", "r²SCAN+U can choose the wrong magnetic order, or give one to a crystal that really has none.", "A U can give moments to a compound with one d electron that really has none, as it does the metal SrVO₃, and VO₂, whose ions really pair."], "structure": {"cell": {"a": 6.998, "b": 7.432, "c": 8.976, "alpha": 101.89, "beta": 103.27, "gamma": 116.12}, "sites": [["Pb", "1a", 0, 0, 0], ["Pb", "1a", 0.2332, 0.7165, 0.3355], ["Pb", "1a", 0.5862, 0.56, 0.1478], ["Pb", "1a", 0.817, 0.2656, 0.4792], ["V", "1a", 0.2634, 0.2267, 0.4022], ["V", "1a", 0.4053, 0.6627, 0.7296], ["V", "1a", 0.4149, 0.1733, 0.7514], ["V", "1a", 0.5569, 0.043, 0.0783], ["V", "1a", 0.8208, 0.7858, 0.5618], ["V", "1a", 1.0028, 0.4829, 0.9197], ["O", "1a", 0.0766, 0.023, 0.6564], ["O", "1a", 0.1165, 0.541, 0.7713], ["O", "1a", 0.195, 0.4681, 0.068], ["O", "1a", 0.23, 0.4302, 0.5124], ["O", "1a", 0.3892, 0.3135, 0.2745], ["O", "1a", 0.3812, 0.8487, 0.6691], ["O", "1a", 0.3873, 0.1078, 0.9503], ["O", "1a", 0.4276, 0.1573, 0.5309], ["O", "1a", 0.4512, 0.4145, 0.8135], ["O", "1a", 0.4373, 0.9556, 0.209], ["O", "1a", 0.5871, 0.8381, 0.9655], ["O", "1a", 0.6266, 0.7984, 0.4132], ["O", "1a", 0.7035, 0.7221, 0.707], ["O", "1a", 0.7428, 0.2498, 0.8276], ["O", "1a", 0.812, 0.2618, 0.1935], ["O", "1a", 0.867, 0.5977, 0.4632], ["O", "1a", 0.9625, 0.6748, 0.0192], ["O", "1a", 1.0086, 1.0069, 0.2853]], "relaxed_in": "r²SCAN+U (U = 1 eV on V)", "starting_structure": "a measured one from the Crystallography Open Database"}, "ground_state": {"method": "r²SCAN+U", "program": "dft", "energy_above_hull_meV_per_atom": 2, "magnetic_order": "antiferromagnetic"}, "notes_on_the_results": {"notes": ["The anisotropy is not settled, since second variation couldn't be solved, and self-consistent runs alone aren't made for an order of so low a symmetry. The finest k-mesh has 18 points, with a smearing of 0.05 eV."]}, "run_times": {"this_calculation": ["r²SCAN single point with force-theorem magnetic anisotropy, stopped by an error (56 atoms, 18 k-points, spin-polarised): 8.9 min on 16 vCPUs (AMD EPYC).", "r²SCAN single point (56 atoms, 18 k-points, spin-polarised): 77 s on 16 vCPUs (AMD EPYC).", "pymatgen, Ewald sums of magnetic dipoles: 1 s on 4 vCPUs (Intel Xeon).", "Together these used 2.7 vCPU-hours."]}}